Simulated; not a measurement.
{"formula": "AgZnCoF6", "space_group": "Cc", "property": "band gap and magnetic moments under pressure", "method": {"name": "r²SCAN+U (U = 2.3 eV on Co), from cells of slightly less and more volume with the shape and atoms relaxed, at 0 K", "program": "dft", "known_error": "In our tests of r²SCAN on nine mostly stiff crystals without moments, the gap's dE/d ln V was on average 1.0 eV from the measured one and its dE/dP 7 meV per GPa, though a soft crystal's error per GPa can be many times that, and those tests say nothing of a magnet's slopes."}, "notes": ["The remaining notes are on the crystal's structure and ground state.", "The crystal's structure is within 0.1 Å of space group P-31c.", "In our tests on five chlorides and bromides, the gap in r²SCAN with a U was up to 1.5 eV too narrow. We have tested no fluoride, whose gap may be several eV too narrow.", "r²SCAN+U can choose the wrong magnetic order, or give one to a crystal that really has none.", "With a U, an order of the d orbitals can distort a crystal far more than it really does."], "structure": {"cell": {"a": 5.291, "b": 9.178, "c": 9.91, "beta": 90.33}, "sites": [["Ag", "4a", 0, 0.0013, 0], ["Zn", "4a", 0.0037, 0.3358, 0.7499], ["Co", "4a", 0.001, 0.332, 0.25], ["F", "4a", 0.1289, 0.4933, 0.1416], ["F", "4a", 0.1734, 0.1866, 0.1451], ["F", "4a", 0.1965, 0.182, 0.6439], ["F", "4a", 0.3068, 0.3172, 0.3548], ["F", "4a", 0.3245, 0.3132, 0.8586], ["F", "4a", 0.3697, 0.0097, 0.8554]], "relaxed_in": "r²SCAN+U (U = 2.3 eV on Co)", "starting_structure": "a calculated one from the Alexandria database"}, "values": {"gap_slope_with_pressure_meV_per_GPa": -80.2, "gap_slope_with_log_volume_eV": 3.69, "least_direct_gap_slope_with_log_volume_eV": 3.69, "log_moment_slope_with_log_volume": 0.14, "hydrostatic_bulk_modulus_GPa": 46.1}, "ground_state": {"method": "r²SCAN+U", "program": "dft", "energy_above_hull_meV_per_atom": 34, "band_gap_eV": 0.54, "magnetic_order": "antiferromagnetic"}, "notes_on_the_results": {"notes": ["With 2% less and more volume (steps of 0.02 in ln V), and the shape and atoms relaxed, in the same magnetic order, the pressure changes by +0.97 and −0.88 GPa, which is a bulk modulus of 46.1 GPa. Each 1% of volume changes a by 0.04%, b by 0.07% and c by 0.88%, and the angles too.", "The r²SCAN+U gap changes by −74 meV when squeezed and by +74 meV when stretched, so dE/d ln V is 3.69 eV and dE/dP is −80.2 meV per GPa.", "The gap stays direct, so the least direct gap has nearly the same slope.", "The integral of the spin density's size, which is 0.44 μB per atom, changes by −0.30% when squeezed and by +0.28% when stretched, so d ln m/d ln V is 0.14.", "The remaining notes are on the crystal's structure and ground state.", "The crystal's relaxation began in space group P-31c with 18 atoms in the primitive cell, and didn't keep that symmetry."]}, "run_times": {"this_property": ["r²SCAN+U relaxation in a fixed cell, 7 runs (36 atoms, 90 k-points, spin-polarised): from 77 s (2 steps) to 9.6 min (5 steps) on 16 vCPUs, summing to 43 min.", "r²SCAN+U single point with band energies, 3 runs (36 atoms, 90 k-points, bands at 57 k-points, spin-polarised): 64 s to 3.1 min each on 16 vCPUs, summing to 7.1 min.", "Together these used 13 vCPU-hours."]}}